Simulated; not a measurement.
{"formula": "Hf2PdZnGe2", "space_group": "Pmc2_1", "property": "relaxed structure and formation energy", "method": {"name": "r²SCAN", "program": "dft", "known_error": "On alloys and other crystals with few anions or none in our tests, it missed measured formation enthalpies by 0.05 eV per atom and volumes by 1.5% on average. Its competing phases and elements may have used any of our builds. Put on one zero, their energies agreed within 0.13 meV per atom in nine of ten, but about one magnetic run in fifty ended in another state."}, "notes": ["A learned potential took the relaxation's first steps, and DFT finished it. No distortion of lower symmetry was looked for, except any that an order of spins or orbitals brings, so the crystal may be unstable against one.", "The values with spin–orbit coupling rest on a further run, with no atom moved. All the others leave it out.", "The hull is built from a list of measured and predicted phases of these elements, in the same method. Most of those were relaxed by a learned potential and then loosely by DFT, which in a few left the potential's cell as it was.", "In our tests the cohesive energies of 22 transition metals missed by 0.4 eV per atom on average, and a compound carries its elements' errors in proportion.", "The states at the Fermi level are averaged over about 0.1 eV.", "A label such as Hf1 counts that element's sites, in the structure's order.", "Our list of phases has no other structure of this formula, so none was compared."], "values": {"formation_energy_eV_per_atom": -0.616, "energy_above_hull_meV_per_atom": 62, "cohesive_energy_eV_per_atom": 4.96, "band_gap_eV": 0.0, "states_at_fermi_level_per_eV_per_atom": 0.59, "unenhanced_sommerfeld_coefficient_mJ_per_K2_per_mol_of_atoms": 1.4, "density_g_per_cm3": 11.15, "volume_Å3_per_atom": 16.74, "magnetic_order": "none", "formation_energy_with_spin_orbit_eV_per_atom": -0.614, "band_gap_with_spin_orbit_eV": 0.0, "states_at_fermi_level_with_spin_orbit_per_eV_per_atom": 0.59, "dimensions_of_bonding": 3, "is_polar": true, "nearest_neighbours_Å": {"Zn–Ge": 2.51, "Pd–Ge": 2.52, "Hf–Ge": 2.76}, "neighbours": {"Hf1": "5 Ge (2 at 2.78, 2 at 2.83 and 1 at 2.84 Å), 4 Zn (2 at 3.00 and 2 at 3.04 Å), 2 Pd at 3.10 and 3.15 Å and 4 Hf (2 at 3.38 and 2 at 3.48 Å)", "Hf2": "5 Ge (2 at 2.76, 1 at 2.80 and 2 at 2.87 Å), 4 Pd (2 at 3.04 and 2 at 3.05 Å), 2 Zn at 3.06 and 3.17 Å and 4 Hf (2 at 3.38 and 2 at 3.51 Å)", "Pd": "4 Ge (3 at 2.52 and 1 at 2.57 Å), 2 Zn at 2.97 Å and 6 Hf at 3.04 to 3.15 Å [distorted cuboctahedron]", "Zn": "4 Ge (3 at 2.51 and 1 at 2.62 Å), 2 Pd at 2.97 Å and 6 Hf at 3.00 to 3.17 Å [distorted cuboctahedron]", "Ge1": "2 Zn at 2.51 Å, 2 Pd at 2.52 and 2.57 Å and 5 Hf (2 at 2.76, 1 at 2.84 and 2 at 2.87 Å)", "Ge2": "2 Zn at 2.51 and 2.62 Å, 2 Pd at 2.52 Å and 5 Hf (2 at 2.78, 1 at 2.80 and 2 at 2.83 Å)"}, "shortest_distances_of_other_pairs_Å": {"Ge–Ge": 3.82, "Pd–Pd": 3.92, "Zn–Zn": 3.92}, "lowest_mixture_of_other_formulas": [{"formula": "Hf5Ge4", "space_group": "Pnma", "share_of_atoms": 0.333, "formation_energy_eV_per_atom": -0.763, "structure_is_from": "the Materials Project"}, {"formula": "HfPdGe", "space_group": "Pnma", "share_of_atoms": 0.333, "formation_energy_eV_per_atom": -0.859, "structure_is_by_analogy": true}, {"formula": "PdZn3", "space_group": "I4/mmm", "share_of_atoms": 0.222, "formation_energy_eV_per_atom": -0.376, "structure_is_from": "the Materials Project"}, {"formula": "HfGe2", "space_group": "Cmcm", "share_of_atoms": 0.111, "formation_energy_eV_per_atom": -0.479, "structure_is_from": "the Materials Project"}], "energy_above_that_mixture_meV_per_atom": 62}, "structure": {"cell": {"a": 3.918, "b": 7.765, "c": 6.602}, "sites": [["Hf", "2a", 0, 0.0711, 0], ["Hf", "2b", 0.5, 0.4223, 0.053], ["Pd", "2a", 0, 0.3151, 0.3809], ["Zn", "2b", 0.5, 0.1846, 0.6833], ["Ge", "2a", 0, 0.3757, 0.7629], ["Ge", "2b", 0.5, 0.1251, 0.2927]], "relaxed_in": "r²SCAN", "before_relaxation": {"source": "a calculated one, made by putting other elements into a structure from the Materials Project or the Crystallography Open Database and relaxing it with the learned potential PET-OMat", "space_group": "Pmc2_1", "cell": {"a": 3.912, "b": 7.896, "c": 6.631}, "sites": [["Hf", "2a", 0, 0.0749, 0], ["Hf", "2b", 0.5, 0.4218, 0.0636], ["Pd", "2a", 0, 0.3091, 0.3973], ["Zn", "2b", 0.5, 0.1904, 0.6795], ["Ge", "2a", 0, 0.3829, 0.7762], ["Ge", "2b", 0.5, 0.1199, 0.2891]]}}, "notes_on_the_results": {"notes": ["The formation energy is relative to hcp Hf, fcc Pd (ferromagnetic in r²SCAN, unlike the real metal; the moments lower that metal by about 10 meV per Pd atom), hcp Zn and diamond Ge.", "No lower state came from starting with parallel or opposed spins."]}, "run_times": {"relaxation_and_ground_state": ["The learned potential PET-MAD, first guess at the structure, which DFT may not use (12 atoms): 11 s on 4 vCPUs (AMD EPYC).", "r²SCAN single point, 10 runs: from 14 s (12 atoms, 192 k-points, light settings) to 3.6 min (24 atoms, 96 k-points, spin-polarised, light settings) on 4 vCPUs, summing to 8.8 min.", "r²SCAN single point, 3 runs (spin-polarised, light settings): from 16 s (12 atoms, 168 k-points) to 29 s (24 atoms, 96 k-points) on 16 vCPUs, summing to 65 s.", "r²SCAN relaxation (12 atoms, 200 k-points, 7 steps): 1.8 min on 4 vCPUs (Intel Xeon 6975P-C).", "r²SCAN single point with band energies (12 atoms, 224 k-points, bands at 204 k-points): 1.8 min on 4 vCPUs (Intel Xeon 6975P-C).", "r²SCAN single point with density of states (12 atoms, 108 k-points, 864-point k-mesh for the density of states): 57 s on 4 vCPUs (AMD EPYC).", "r²SCAN+SOC single point with density of states (12 atoms, 108 k-points, 864-point k-mesh for the density of states): 3.7 min on 4 vCPUs (Intel Xeon 6975P-C).", "Together these used 86 vCPU-minutes."]}}